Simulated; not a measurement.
{"formula": "In2NpBr4Cl2", "space_group": "C2/m", "property": "magnetic ground state among collinear orders", "method": {"name": "r²SCAN+rVV10", "program": "dft", "known_error": "On compounds of Ce, Yb and the actinides in our tests, it told rightly whether a magnet has a net moment or is an antiferromagnet in 29 of 41, and gave moments to 30 of 43 that have no magnetic order."}, "notes": ["The moments are spins alone, and a site's is that within a sphere whose radius is about 0.4 of its atom's shortest bond.", "The values with spin–orbit coupling rest on a further run, with no atom moved and the spins started along c. All the others leave it out. A small change in an actinide's spin doesn't show that the coupling matters little.", "A partly filled 5f shell has several states in r²SCAN, and a calculation can end in one that is up to 0.1 eV per atom above the lowest, with another gap and another ranking of the magnetic orders.", "The moments on neptunium are the spins alone, without the orbital moment, which opposes the spin and is usually as large or larger. The real moments on neptunium, and their order, may be quite different, or they may vanish.", "r²SCAN puts the filled 5f levels of neptunium too high and the empty ones too low, so the real gap may be much wider than r²SCAN's, as it was by 1.5 to 2 eV in our tests of three dioxides."], "caution": "Some of these results are doubtful; see the notes after them.", "structure": {"cell": {"a": 12.438, "b": 7.565, "c": 6.248, "beta": 97.43}, "sites": [["In", "4i", 0.317, 0, 0.7491], ["Np", "2a", 0, 0, 0], ["Br", "8j", 0.1115, 0.2575, 0.8024], ["Cl", "4i", 0.1528, 0, 0.3182]], "relaxed_in": "r²SCAN+rVV10", "starting_structure": "a calculated one from the Alexandria database"}, "values": {"magnetic_order": "ferromagnetic", "kind_of_order_is_decided_in_this_method": false, "net_moment_μB_per_formula_unit": 3.0, "magnetisation_T": 0.12, "site_moments_μB": {"Np": 2.87}, "with_spin_orbit": {"sizes_of_spin_moments_μB": {"Np": 2.73}, "net_spin_moment_μB_per_formula_unit": 2.88}, "without_it_on_the_same_k_points": {"sizes_of_spin_moments_μB": {"Np": 2.87}, "net_spin_moment_μB_per_formula_unit": 3.0}, "list_of_orders": [{"order": "parallel spins", "energy_meV_per_magnetic_atom": 0}, {"order": "spins opposed in none of the Np–Np pairs at 6.25 Å and half at 7.28 Å", "energy_meV_per_magnetic_atom": 0.0}, {"order": "spins opposed in all of the Np–Np pairs at 6.25 Å and none at 7.28 Å", "energy_meV_per_magnetic_atom": 0.0}, {"order": "spins opposed in all of the Np–Np pairs at 6.25 Å and half at 7.28 Å", "energy_meV_per_magnetic_atom": 0.1}]}, "ground_state": {"method": "r²SCAN+rVV10", "program": "dft", "energy_above_hull_meV_per_atom": 118}, "notes_on_the_results": {"notes": ["A run with spin–orbit coupling can settle in several states, so it was started both afresh and from the saved density of a run without the coupling. The start from the density gives the values with the coupling, since it ended 168 meV per Np atom below the fresh start, which had a gap of 1.17 eV. These starts can't rule out a still lower state. Each run that read the density was on the DFT code, and its time includes a repeat of the run that saved it.", "By their coarse meshes of k-points, the list's energies can be several meV off.", "The lowest orders that were compared lie within 1 meV per magnetic atom of each other, so in this method the crystal would order only below about 10 K, if at all, unless other pairs of spins couple more strongly.", "The crystal's relaxation moved far from the starting structure.", "The magnetic order is undecided, since the lowest states are too close to rank with confidence. One of them has opposed spins and no net moment, and the values are for another.", "This is the lowest state found from 11 collinear starts. The list's distances and energies, per Np, are from rougher runs with fewer k-points, on the structure relaxed from parallel spins. With the full k-points, and relaxed only where that promised a gain, the best other state lies 0.1 meV per Np higher. The gap depends on the order: in r²SCAN+rVV10 and on the same k-points, another state, with opposed spins and no net moment, has a gap that is 0.10 eV wider. In the rougher runs, an opposed order at +0.3 meV per Np has a gap in r²SCAN+rVV10 that is 0.16 eV wider than parallel spins'. The list leaves out further states, from +0.3 up."]}}